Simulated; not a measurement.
{"material": "ZrN on Ge(001)", "family": "metallic compounds on silicon and germanium", "design": {"semiconductor": "Ge", "face": "(001)", "contact": "ZrN"}, "name": "ZrN on Ge(001)", "semiconductor": "Ge", "semiconductor_face": "(001)", "contact": "ZrN", "contact_structure": "rock salt", "contact_space_group": "Fm-3m", "spin": "none, so any magnetic order is left out", "terminating_element": null, "segregated_element": null, "method": "Periodic cells of alternating semiconductor and contact, each with two interfaces and its own orientation of the contact, which takes the strain. The learned potential PET-MAD chose each cell's endings and arrangement. Our DFT code then relaxed all but the semiconductor's middle in r²SCAN (PAW, 480 eV). A barrier joins r²SCAN's Fermi level to the bulk's HSE06 band edges through the electrostatic potential in that middle, with spin–orbit coupling in the valence edge. It and the interface energy are means of the cell's two interfaces. The interface energy is against the bulk semiconductor and the strained contact, whose strain energy is the learned potential's, at the chemical potentials given, which are in the middle of any range that is left free, and against the pure element for any added atoms. That with no reservoir has each cell at the potentials that favour it least, of those that the two crystals allow. A relaxation has settled once its forces are under 0.12 eV/Å and the next step promises under 0.03 eV, or once they are under 0.35 eV/Å and two steps have gained under 0.03 eV.", "check_against_measurements": {"summary": "This method failed its comparison with measurements on such contacts. Against published barriers of 12 compound contacts on Si and Ge, half of them sputtered nitrides and most with one reading, it was 0.30 eV off (root mean square). The difference between two contacts was 0.36 eV off, which is worse than the 0.26 eV of predicting none, and had the right sign in only 7 of 18 pairs that differ by 0.2 eV or more. Three of the nitrides, including the worst miss, had an amorphous layer at the interface, which the calculation lacks, but it fails without them too. SiGe and interface energies are unchecked. So these values are this method's, and aren't known to be a real contact's.", "properties": {}}, "known_limit": "In the comparison with measurements, six of the seven contacts on Ge whose electron barriers were calculated under 0.35 eV measure 0.49 to 0.60 eV. So a low calculated electron barrier on Ge, or a high one for holes, is probably not a real contact's.", "notes": ["every interface is clean and at 0 K; the search lets the outer 3 to 4 Å of each crystal mix, which for a reactive metal can take up most or all of the contact, as that may be only 11 Å thick", "the search is short and can miss the lowest arrangement, and the barriers have no image lowering or band bending", "the k-mesh is shifted to leave out the zone's centre, so states at a band's very edge aren't sampled; a negative barrier means that the Fermi level lies in the band, and its size is rough", "VASP supplied the band edges' small steps from the k-mesh to the true extrema, and the spin–orbit shift"], "caution": "Some of these results are doubtful; see the notes after them.", "electron_barrier_eV": 0.7, "hole_barrier_eV": -0.04, "hse06_band_gap_eV": 0.65, "interface_energy_J_per_m2": 1.7, "interface_energy_with_no_reservoir_J_per_m2": 2.26, "values_are": "means over the cells", "cells_without_a_result": 0, "barrier_standard_error_eV": 0.08, "barrier_standard_error_is": "from these cells' scatter", "chemical_potentials_against_the_elements_eV": {"Ge": 0.0, "Zr": -1.94, "N": -1.94}, "cells": [{"contact_face": "(100)", "contact_strains_percent": [-2.1, -2.1], "area_angstrom2": 80.5, "formula": "Ge95N48Zr48", "electron_barrier_eV": 0.82, "hole_barrier_eV": -0.17, "interface_energy_J_per_m2": 1.36, "k_mesh": [4, 4, 1], "largest_force_eV_per_angstrom": 0.277, "relaxation_settled": true, "thickest_mixed_layer_angstrom": 0.0, "contact_atoms": 96, "contact_atoms_over_3.6_angstrom_from_the_semiconductors": 68, "structure_from_the_learned_potential": {"lattice_angstrom": [[4.013, 8.027, 0.0], [-8.027, 4.013, 0.0], [-3.084, 0.847, 42.555]], "species": ["N", "N", "Zr", "Zr", "N", "Zr", "Zr", "Zr", "Zr", "Zr", "Zr", "N", "N", "N", "N", "N", "N", "Zr", "N", "N", "N", "N", "N", "Zr", "N", "Zr", "N", "Zr", "Zr", "Zr", "Zr", "Zr", "Ge", "Ge", "Ge", "Ge", "Ge", "Ge", "Ge", "Ge", "Ge", "Ge", "Ge", "Ge", "Ge", "Ge", "Ge", "Ge", "Ge", "Ge", "Ge", "Ge", "Ge", "Ge", "Ge", "Ge", "Ge", "Ge", "Ge", "Ge", "Ge", "Ge", "Ge", "Ge", "Ge", "Ge", "Ge", "Ge", "Ge", "Ge", "Ge", "Ge", "Ge", "Ge", "Ge", "Ge", "Ge", "Ge", "Ge", "Ge", "Ge", "Ge", "Ge", "Ge", "Ge", "Ge", "Ge", "Ge", "Ge", "Ge", "Ge", "Ge", "Ge", "Ge", "Ge", "Ge", "Ge", "Ge", "Ge", "Ge", "Ge", "Ge", "Ge", "Ge", "Ge", "Ge", "Ge", "Ge", "Ge", "Ge", "Ge", "Ge", "Ge", "Ge", "Ge", "Ge", "Ge", "Ge", "Ge", "Ge", "Ge", "Ge", "Ge", "Ge", "Ge", "Ge", "Ge", "Zr", "Zr", "Zr", "Zr", "Zr", "N", "Zr", "N", "N", "N", "N", "Zr", "N", "N", "Zr", "N", "N", "N", "N", "N", "Zr", "N", "Zr", "Zr", "Zr", "Zr", "Zr", "N", "Zr", "Zr", "N", "N", "N", "N", "N", "N", "N", "N", "N", "N", "Zr", "Zr", "Zr", "Zr", "Zr", "Zr", "Zr", "Zr", "N", "N", "N", "N", "N", "N", "N", "N", "Zr", "Zr", "Zr", "Zr", "Zr", "Zr", "Zr", "Zr"], "cartesian_positions_angstrom": [[-2.419, 7.572, -17.713], [-3.413, 10.587, -17.698], [-4.414, 8.568, -17.842], [2.594, 7.565, -17.839], [-1.409, 4.536, -17.722], [-6.409, 4.56, -17.805], [0.585, 3.53, -17.818], [-1.406, 9.576, -17.806], [-2.412, 2.539, -17.807], [-0.434, 6.548, -17.817], [-3.403, 5.552, -17.813], [0.587, 8.554, -17.74], [-4.405, 3.553, -17.711], [1.584, 5.546, -17.721], [-0.403, 1.526, -17.698], [-5.407, 6.568, -17.714], [-4.431, 8.649, -15.644], [-3.444, 10.596, -15.449], [2.554, 7.516, -15.626], [-3.389, 5.575, -15.568], [-2.4, 2.494, -15.529], [-1.412, 9.593, -15.473], [0.618, 3.507, -15.559], [1.573, 5.532, -15.504], [-0.446, 6.526, -15.53], [-1.425, 4.512, -15.313], [-6.374, 4.58, -15.481], [-0.385, 1.518, -15.396], [-4.413, 3.559, -15.414], [-5.39, 6.592, -15.417], [0.602, 8.543, -15.44], [-2.411, 7.583, -15.386], [-4.142, 7.844, -13.051], [3.288, 8.156, -12.804], [-3.444, 4.017, -12.715], [-0.758, 4.099, -12.63], [0.645, 8.043, -12.681], [-4.097, 9.974, -11.648], [-3.935, 6.047, -11.386], [-3.848, 2.012, -11.329], [-0.01, 6.068, -11.331], [-0.11, 2.053, -11.343], [-2.029, 10.045, -10.156], [-6.018, 6.009, -10.052], [2.044, 5.927, -9.99], [-1.999, 6.122, -9.884], [-1.984, 2.022, -9.773], [-6.047, 3.993, -8.632], [-6.009, 7.97, -8.542], [-2.011, 8.138, -8.543], [2.027, 7.953, -8.517], [-1.986, 4.084, -8.468], [-3.992, 12.012, -7.117], [0.003, 8.044, -7.114], [-4.048, 4.027, -7.137], [-4.01, 8.033, -7.11], [0.026, 4.023, -7.08], [0.003, 10.051, -5.69], [-4.018, 6.022, -5.688], [-4.012, 10.027, -5.674], [0.004, 1.992, -5.686], [0.001, 6.038, -5.676], [2.007, 6.02, -4.257], [-2.007, 2.007, -4.257], [-2.007, 6.02, -4.257], [-2.007, 10.033, -4.257], [-6.02, 6.02, -4.257], [2.007, 8.027, -2.838], [-2.007, 4.013, -2.838], [-2.007, 8.027, -2.838], [-6.02, 4.013, -2.838], [-6.02, 8.027, -2.838], [-4.013, 8.027, -1.419], [0.0, 0.0, -1.419], [0.0, 4.013, -1.419], [0.0, 8.027, -1.419], [-4.013, 4.013, -1.419], [-4.013, 10.033, 0.0], [0.0, 2.007, 0.0], [0.0, 6.02, 0.0], [0.0, 10.033, 0.0], [-4.013, 6.02, 0.0], [-2.007, 6.02, 1.419], [-2.007, 10.033, 1.419], [-6.02, 6.02, 1.419], [2.007, 6.02, 1.419], [-2.007, 2.007, 1.419], [-2.007, 8.027, 2.838], [-6.02, 4.013, 2.838], [-6.02, 8.027, 2.838], [2.007, 8.027, 2.838], [-2.007, 4.013, 2.838], [0.0, 4.013, 4.257], [0.0, 8.027, 4.257], [-4.013, 4.013, 4.257], [-4.013, 8.027, 4.257], [0.0, 0.0, 4.257], [-0.012, 6.019, 5.675], [0.01, 10.033, 5.676], [-4.017, 6.025, 5.688], [-4.034, 10.03, 5.687], [0.01, 2.005, 5.691], [-2.005, 10.007, 7.081], [-2.007, 6.016, 7.11], [-6.013, 6.057, 7.136], [-2.0, 2.005, 7.113], [1.971, 5.998, 7.118], [-5.959, 3.996, 8.466], [1.918, 8.008, 8.515], [-1.909, 4.019, 8.544], [-2.076, 8.015, 8.544], [1.974, 4.041, 8.634], [0.001, -0.016, 9.763], [-3.926, 4.006, 9.885], [-0.108, 7.992, 9.992], [-4.037, 8.027, 10.054], [-0.002, 4.037, 10.155], [-3.986, 10.154, 11.336], [-0.01, 1.842, 11.325], [0.029, 10.046, 11.337], [-4.0, 5.942, 11.389], [-0.073, 6.104, 11.65], [-2.003, 1.364, 12.684], [-1.943, 10.8, 12.632], [-6.034, 5.453, 12.717], [2.122, 6.746, 12.799], [-2.2, 6.133, 13.057], [-2.468, 4.393, 15.385], [2.505, 9.406, 15.446], [-3.461, 7.372, 15.418], [-4.522, 10.394, 15.397], [-6.493, 6.397, 15.42], [-5.472, 8.359, 15.478], [-1.526, 11.434, 15.325], [0.486, 10.452, 15.53], [-2.531, 9.39, 15.56], [-0.458, 3.393, 15.472], [-3.541, 12.408, 15.53], [-0.507, 8.431, 15.512], [-4.477, 5.368, 15.567], [1.482, 7.452, 15.627], [0.543, 5.423, 15.463], [-1.405, 6.41, 15.643], [-3.482, 7.39, 17.716], [-4.51, 10.411, 17.707], [2.517, 9.421, 17.749], [-6.498, 6.388, 17.717], [-4.499, 5.383, 17.817], [-0.491, 8.423, 17.726], [0.51, 10.438, 17.82], [-3.5, 12.418, 17.812], [-0.476, 3.385, 17.812], [-2.509, 9.42, 17.823], [-5.491, 8.39, 17.811], [-1.502, 11.417, 17.724], [1.527, 7.412, 17.845], [-1.484, 6.393, 17.847], [0.536, 5.394, 17.707], [-2.479, 4.4, 17.715], [-3.494, 12.42, 20.145], [-2.491, 9.411, 20.14], [0.52, 10.416, 20.144], [1.524, 7.406, 20.161], [-5.497, 8.405, 20.134], [-4.495, 5.395, 20.139], [-1.484, 6.4, 20.156], [-0.481, 3.39, 20.136], [0.525, 5.392, 20.105], [-6.504, 6.398, 20.105], [-3.497, 7.402, 20.118], [-2.489, 4.39, 20.119], [2.528, 9.414, 20.118], [-4.498, 10.412, 20.114], [-1.491, 11.418, 20.122], [-0.485, 8.413, 20.113], [-4.495, 10.415, 22.42], [-3.494, 7.402, 22.417], [-0.483, 8.407, 22.403], [0.523, 5.399, 22.4], [-6.5, 6.402, 22.412], [-1.485, 11.416, 22.42], [-2.488, 4.393, 22.417], [2.531, 9.413, 22.426], [-0.481, 3.388, 22.439], [-3.492, 12.421, 22.456], [-4.498, 5.393, 22.436], [0.523, 10.414, 22.448], [1.53, 7.41, 22.454], [-5.496, 8.408, 22.437], [-2.494, 9.412, 22.444], [-1.492, 6.399, 22.446]]}, "structure_relaxed_in_r2scan": {"lattice_angstrom": [[4.013, 8.027, 0.0], [-8.027, 4.013, 0.0], [-2.936, 0.751, 42.523]], "species": ["N", "N", "Zr", "Zr", "N", "Zr", "Zr", "Zr", "Zr", "Zr", "Zr", "N", "N", "N", "N", "N", "N", "Zr", "N", "N", "N", "N", "N", "Zr", "N", "Zr", "N", "Zr", "Zr", "Zr", "Zr", "Zr", "Ge", "Ge", "Ge", "Ge", "Ge", "Ge", "Ge", "Ge", "Ge", "Ge", "Ge", "Ge", "Ge", "Ge", "Ge", "Ge", "Ge", "Ge", "Ge", "Ge", "Ge", "Ge", "Ge", "Ge", "Ge", "Ge", "Ge", "Ge", "Ge", "Ge", "Ge", "Ge", "Ge", "Ge", "Ge", "Ge", "Ge", "Ge", "Ge", "Ge", "Ge", "Ge", "Ge", "Ge", "Ge", "Ge", "Ge", "Ge", "Ge", "Ge", "Ge", "Ge", "Ge", "Ge", "Ge", "Ge", "Ge", "Ge", "Ge", "Ge", "Ge", "Ge", "Ge", "Ge", "Ge", "Ge", "Ge", "Ge", "Ge", "Ge", "Ge", "Ge", "Ge", "Ge", "Ge", "Ge", "Ge", "Ge", "Ge", "Ge", "Ge", "Ge", "Ge", "Ge", "Ge", "Ge", "Ge", "Ge", "Ge", "Ge", "Ge", "Ge", "Ge", "Ge", "Ge", "Zr", "Zr", "Zr", "Zr", "Zr", "N", "Zr", "N", "N", "N", "N", "Zr", "N", "N", "Zr", "N", "N", "N", "N", "N", "Zr", "N", "Zr", "Zr", "Zr", "Zr", "Zr", "N", "Zr", "Zr", "N", "N", "N", "N", "N", "N", "N", "N", "N", "N", "Zr", "Zr", "Zr", "Zr", "Zr", "Zr", "Zr", "Zr", "N", "N", "N", "N", "N", "N", "N", "N", "Zr", "Zr", "Zr", "Zr", "Zr", "Zr", "Zr", "Zr"], "cartesian_positions_angstrom": [[-2.506, 7.716, -17.638], [-3.499, 10.735, -17.61], [-4.512, 8.725, -17.727], [2.513, 7.712, -17.742], [-1.497, 4.683, -17.637], [-6.483, 4.716, -17.737], [0.518, 3.68, -17.736], [-1.49, 9.736, -17.74], [-2.498, 2.685, -17.719], [-0.514, 6.685, -17.746], [-3.504, 5.686, -17.724], [0.499, 8.703, -17.646], [-4.491, 3.69, -17.591], [1.504, 5.702, -17.588], [-0.489, 1.679, -17.633], [-5.489, 6.717, -17.606], [-4.513, 8.808, -15.557], [-3.528, 10.762, -15.313], [2.484, 7.699, -15.58], [-3.483, 5.712, -15.519], [-2.479, 2.629, -15.477], [-1.508, 9.731, -15.406], [0.553, 3.664, -15.53], [1.488, 5.7, -15.394], [-0.551, 6.656, -15.466], [-1.505, 4.643, -15.213], [-6.467, 4.738, -15.414], [-0.48, 1.668, -15.225], [-4.486, 3.702, -15.319], [-5.469, 6.754, -15.295], [0.494, 8.68, -15.364], [-2.51, 7.716, -15.308], [-4.183, 7.796, -12.923], [3.349, 8.03, -12.733], [-3.421, 3.993, -12.67], [-0.782, 3.96, -12.634], [0.757, 7.974, -12.671], [-4.07, 9.884, -11.544], [-3.939, 5.983, -11.321], [-3.839, 1.952, -11.333], [0.013, 5.986, -11.369], [-0.08, 1.954, -11.309], [-1.993, 9.984, -10.104], [-6.002, 5.958, -9.982], [2.026, 5.876, -9.961], [-1.967, 6.066, -9.884], [-1.977, 1.97, -9.769], [-6.035, 3.938, -8.594], [-6.004, 7.933, -8.507], [-1.986, 8.072, -8.52], [2.02, 7.911, -8.51], [-1.964, 4.037, -8.473], [-3.994, 11.977, -7.11], [0.012, 8.011, -7.092], [-4.025, 4.0, -7.13], [-3.996, 8.002, -7.098], [0.029, 3.989, -7.064], [0.008, 10.03, -5.686], [-4.014, 5.997, -5.683], [-4.011, 10.001, -5.669], [0.004, 1.963, -5.683], [0.001, 6.008, -5.669], [2.007, 6.02, -4.257], [-2.007, 2.007, -4.257], [-2.007, 6.02, -4.257], [-2.007, 10.033, -4.257], [-6.02, 6.02, -4.257], [2.007, 8.027, -2.838], [-2.007, 4.013, -2.838], [-2.007, 8.027, -2.838], [-6.02, 4.013, -2.838], [-6.02, 8.027, -2.838], [-4.013, 8.027, -1.419], [0.0, 0.0, -1.419], [0.0, 4.013, -1.419], [0.0, 8.027, -1.419], [-4.013, 4.013, -1.419], [-4.013, 10.033, 0.0], [0.0, 2.007, 0.0], [0.0, 6.02, 0.0], [0.0, 10.033, 0.0], [-4.013, 6.02, 0.0], [-2.007, 6.02, 1.419], [-2.007, 10.033, 1.419], [-6.02, 6.02, 1.419], [2.007, 6.02, 1.419], [-2.007, 2.007, 1.419], [-2.007, 8.027, 2.838], [-6.02, 4.013, 2.838], [-6.02, 8.027, 2.838], [2.007, 8.027, 2.838], [-2.007, 4.013, 2.838], [0.0, 4.013, 4.257], [0.0, 8.027, 4.257], [-4.013, 4.013, 4.257], [-4.013, 8.027, 4.257], [0.0, 0.0, 4.257], [-0.032, 6.017, 5.669], [-0.012, 10.031, 5.671], [-4.037, 6.021, 5.684], [-4.057, 10.028, 5.684], [-0.007, 1.998, 5.687], [-2.032, 9.999, 7.068], [-2.03, 5.998, 7.097], [-6.035, 6.03, 7.13], [-2.024, 1.99, 7.098], [1.943, 5.995, 7.111], [-6.0, 3.969, 8.471], [1.888, 8.004, 8.514], [-1.964, 3.993, 8.523], [-2.104, 8.001, 8.51], [1.929, 4.024, 8.599], [-0.037, -0.041, 9.77], [-3.972, 3.968, 9.883], [-0.15, 7.998, 9.967], [-4.078, 7.999, 9.988], [-0.053, 3.995, 10.111], [-4.065, 10.102, 11.31], [-0.058, 1.822, 11.332], [-0.033, 10.014, 11.365], [-4.063, 5.932, 11.333], [-0.149, 6.071, 11.563], [-2.061, 1.253, 12.672], [-2.059, 10.788, 12.639], [-6.058, 5.41, 12.686], [2.016, 6.674, 12.736], [-2.252, 6.176, 12.942], [-2.403, 4.465, 15.335], [2.571, 9.485, 15.372], [-3.369, 7.424, 15.297], [-4.444, 10.461, 15.236], [-6.414, 6.444, 15.336], [-5.385, 8.423, 15.434], [-1.454, 11.49, 15.235], [0.554, 10.526, 15.484], [-2.449, 9.428, 15.541], [-0.385, 3.46, 15.426], [-3.476, 12.464, 15.492], [-0.415, 8.494, 15.421], [-4.402, 5.441, 15.537], [1.583, 7.504, 15.591], [0.638, 5.483, 15.339], [-1.316, 6.473, 15.584], [-3.401, 7.448, 17.637], [-4.428, 10.472, 17.64], [2.6, 9.48, 17.682], [-6.435, 6.443, 17.622], [-4.429, 5.451, 17.751], [-0.415, 8.474, 17.624], [0.572, 10.5, 17.775], [-3.419, 12.471, 17.73], [-0.393, 3.447, 17.751], [-2.436, 9.468, 17.746], [-5.411, 8.441, 17.763], [-1.432, 11.474, 17.64], [1.604, 7.464, 17.766], [-1.4, 6.455, 17.74], [0.609, 5.451, 17.613], [-2.401, 4.459, 17.637], [-3.426, 12.469, 20.163], [-2.426, 9.468, 20.184], [0.59, 10.468, 20.191], [1.6, 7.454, 20.197], [-5.427, 8.465, 20.184], [-4.426, 5.448, 20.188], [-1.419, 6.451, 20.17], [-0.413, 3.443, 20.177], [0.595, 5.445, 20.016], [-6.432, 6.457, 20.007], [-3.424, 7.452, 20.041], [-2.419, 4.442, 20.041], [2.589, 9.47, 20.04], [-4.43, 10.461, 20.053], [-1.415, 11.471, 20.036], [-0.412, 8.471, 20.016], [-4.432, 10.464, 22.362], [-3.431, 7.454, 22.355], [-0.412, 8.467, 22.354], [0.59, 5.446, 22.36], [-6.432, 6.454, 22.357], [-1.411, 11.467, 22.372], [-2.431, 4.437, 22.349], [2.585, 9.463, 22.362], [-0.412, 3.443, 22.518], [-3.428, 12.474, 22.553], [-4.428, 5.452, 22.493], [0.594, 10.462, 22.476], [1.597, 7.455, 22.512], [-5.43, 8.46, 22.483], [-2.433, 9.457, 22.523], [-1.43, 6.452, 22.546]]}}, {"contact_face": "(111)", "contact_strains_percent": [1.1, -2.8], "area_angstrom2": 80.5, "formula": "Ge84N45Zr52", "electron_barrier_eV": 0.54, "hole_barrier_eV": 0.11, "interface_energy_J_per_m2": 1.95, "rough_electron_barriers_at_the_semiconductors_upper_and_lower_faces_from_the_field_in_its_middle_eV": [0.6, 0.49], "depth_of_the_deepest_atom_whose_bonding_differs_from_the_bulks_angstrom": 4.2, "k_mesh": [6, 2, 1], "largest_force_eV_per_angstrom": 0.105, "relaxation_settled": true, "thickest_mixed_layer_angstrom": 0.0, "contact_atoms": 97, "contact_atoms_over_3.6_angstrom_from_the_semiconductors": 79, "structure_from_the_learned_potential": {"lattice_angstrom": [[4.013, 4.013, 0.0], [-12.04, 8.027, 0.0], [-0.37, -0.782, 39.258]], "species": ["Zr", "Zr", "Zr", "Zr", "Zr", "Zr", "Zr", "Zr", "Zr", "N", "N", "N", "N", "N", "N", "N", "N", "N", "Zr", "Zr", "Zr", "Zr", "Zr", "Zr", "Zr", "Ge", "Ge", "Ge", "Ge", "Ge", "Ge", "Ge", "Ge", "Ge", "Ge", "Ge", "Ge", "Ge", "Ge", "Ge", "Ge", "Ge", "Ge", "Ge", "Ge", "Ge", "Ge", "Ge", "Ge", "Ge", "Ge", "Ge", "Ge", "Ge", "Ge", "Ge", "Ge", "Ge", "Ge", "Ge", "Ge", "Ge", "Ge", "Ge", "Ge", "Ge", "Ge", "Ge", "Ge", "Ge", "Ge", "Ge", "Ge", "Ge", "Ge", "Ge", "Ge", "Ge", "Ge", "Ge", "Ge", "Ge", "Ge", "Ge", "Ge", "Ge", "Ge", "Ge", "Ge", "Ge", "Ge", "Ge", "Ge", "Ge", "Ge", "Ge", "Ge", "Ge", "Ge", "Ge", "Ge", "Ge", "Ge", "Ge", "Ge", "Ge", "Ge", "Ge", "Ge", "Zr", "Zr", "Zr", "Zr", "Zr", "Zr", "Zr", "Zr", "Zr", "N", "N", "N", "N", "N", "N", "N", "N", "N", "Zr", "Zr", "Zr", "Zr", "Zr", "Zr", "Zr", "Zr", "Zr", "N", "N", "N", "N", "N", "N", "N", "N", "N", "Zr", "Zr", "Zr", "Zr", "Zr", "Zr", "Zr", "Zr", "Zr", "N", "N", "N", "N", "N", "N", "N", "N", "N", "Zr", "Zr", "Zr", "Zr", "Zr", "Zr", "Zr", "Zr", "Zr", "N", "N", "N", "N", "N", "N", "N", "N", "N"], "cartesian_positions_angstrom": [[-8.118, 7.706, -17.453], [-3.633, 3.209, -17.392], [-0.552, 4.166, -17.39], [1.779, 1.998, -17.366], [-5.804, 5.579, -17.372], [-2.768, 6.406, -17.324], [-7.228, 10.847, -17.328], [-4.947, 8.61, -17.319], [-1.394, 1.011, -17.305], [0.456, 0.667, -16.2], [-3.1, 8.281, -16.169], [-4.096, 5.008, -16.069], [-6.357, 7.306, -16.043], [1.211, 3.704, -16.033], [-8.515, 9.462, -16.03], [-9.423, 6.388, -16.001], [-0.954, 5.962, -15.988], [-1.83, 2.78, -15.978], [-9.898, 8.2, -14.871], [-2.336, 4.58, -14.847], [-5.433, 3.776, -14.854], [-6.772, 8.994, -14.816], [-0.028, 2.32, -14.786], [-7.629, 5.965, -14.77], [0.84, 5.364, -14.697], [3.665, 4.068, -13.175], [-3.816, 7.932, -12.995], [-8.175, 7.895, -12.754], [-0.679, 4.049, -12.633], [-3.679, 3.949, -12.582], [-8.045, 10.102, -11.589], [-0.078, 1.901, -11.472], [-7.953, 5.875, -11.389], [-3.974, 6.079, -11.347], [0.027, 5.972, -11.224], [1.996, 2.026, -10.084], [-6.038, 10.044, -10.069], [-5.984, 6.049, -9.929], [-1.962, 1.932, -9.876], [-2.012, 6.089, -9.865], [-10.025, 8.042, -8.631], [-6.044, 8.08, -8.562], [-2.002, 4.01, -8.522], [2.02, 3.94, -8.512], [-5.996, 4.075, -8.468], [-8.048, 8.039, -7.138], [-12.004, 8.004, -7.133], [-4.035, 8.064, -7.11], [0.005, 3.994, -7.097], [-3.988, 4.022, -7.068], [-0.001, 1.983, -5.687], [-8.032, 6.045, -5.684], [-8.022, 10.029, -5.687], [0.004, 6.01, -5.675], [-4.011, 6.048, -5.679], [-6.02, 10.033, -4.257], [-2.007, 6.02, -4.257], [-6.02, 6.02, -4.257], [2.007, 2.007, -4.257], [-2.007, 2.007, -4.257], [-10.033, 8.027, -2.838], [-2.007, 8.027, -2.838], [-6.02, 8.027, -2.838], [2.007, 4.013, -2.838], [-2.007, 4.013, -2.838], [-4.013, 8.027, -1.419], [0.0, 4.013, -1.419], [-4.013, 4.013, -1.419], [-8.027, 8.027, -1.419], [4.013, 4.013, -1.419], [-8.027, 6.02, 0.0], [0.0, 6.02, 0.0], [-4.013, 6.02, 0.0], [-8.027, 10.033, 0.0], [0.0, 2.007, 0.0], [-2.007, 6.02, 1.419], [2.007, 2.007, 1.419], [-2.007, 2.007, 1.419], [-6.02, 6.02, 1.419], [-6.02, 10.033, 1.419], [-2.007, 8.027, 2.838], [2.007, 4.013, 2.838], [-2.007, 4.013, 2.838], [-6.02, 8.027, 2.838], [-10.033, 8.027, 2.838], [0.0, 4.013, 4.257], [-8.027, 8.027, 4.257], [4.013, 4.013, 4.257], [-4.013, 4.013, 4.257], [-4.013, 8.027, 4.257], [0.013, 6.013, 5.736], [-7.941, 10.008, 5.72], [-0.05, 2.018, 5.679], [-4.085, 6.036, 5.651], [-7.974, 6.019, 5.681], [1.974, 2.112, 7.084], [-2.116, 6.252, 7.106], [-6.013, 6.107, 7.223], [-1.984, 2.017, 7.343], [-5.869, 9.891, 7.319], [-2.33, 8.209, 8.766], [2.131, 3.962, 8.815], [-5.292, 7.904, 8.838], [-8.556, 7.226, 9.023], [-0.08, 6.532, 9.082], [-3.033, 5.039, 9.063], [-0.8, 3.5, 9.048], [-10.739, 8.813, 9.064], [-7.757, 9.982, 9.119], [-6.766, 6.439, 11.106], [-3.638, 7.292, 11.108], [-2.283, 1.976, 11.205], [0.828, 2.846, 11.193], [-5.86, 9.56, 11.225], [-8.114, 11.773, 11.203], [-4.543, 4.202, 11.207], [-1.37, 5.102, 11.262], [-8.992, 8.672, 11.283], [-4.048, 9.104, 12.435], [-4.964, 5.999, 12.457], [-7.177, 8.2, 12.475], [-2.739, 3.748, 12.485], [0.414, 4.648, 12.498], [-0.493, 1.53, 12.496], [-1.856, 6.889, 12.487], [-10.331, 7.321, 12.504], [-9.426, 10.455, 12.531], [-5.387, 7.776, 13.796], [-6.3, 4.668, 13.798], [-8.511, 6.876, 13.824], [-0.939, 3.321, 13.838], [2.18, 4.217, 13.843], [-3.177, 5.552, 13.825], [-0.049, 6.445, 13.844], [-7.623, 10.0, 13.851], [-10.76, 9.113, 13.856], [-4.503, 4.228, 15.16], [-1.381, 5.116, 15.17], [-6.714, 6.458, 15.152], [-3.598, 7.35, 15.152], [-8.953, 8.672, 15.173], [-5.825, 9.567, 15.163], [0.855, 2.887, 15.177], [-8.065, 11.796, 15.176], [-2.269, 1.996, 15.174], [-4.035, 9.141, 16.514], [-4.93, 6.022, 16.515], [-10.281, 7.351, 16.527], [-7.156, 8.245, 16.524], [-0.478, 1.557, 16.53], [-9.391, 10.473, 16.532], [-2.707, 3.789, 16.527], [0.413, 4.679, 16.532], [-1.812, 6.911, 16.52], [-6.251, 4.696, 17.849], [-3.135, 5.587, 17.854], [-8.484, 6.918, 17.855], [-5.355, 7.815, 17.851], [-10.717, 9.148, 17.858], [-7.594, 10.042, 17.857], [-0.914, 3.347, 17.863], [2.212, 4.242, 17.861], [-0.022, 6.473, 17.861], [-5.804, 9.604, 19.193], [-6.689, 6.492, 19.188], [-8.027, 11.839, 19.205], [-8.92, 8.715, 19.19], [-2.244, 2.018, 19.201], [0.88, 2.918, 19.2], [-4.459, 4.257, 19.193], [-1.351, 5.143, 19.198], [-3.563, 7.386, 19.2], [-3.997, 9.156, 20.528], [-4.874, 6.078, 20.531], [-10.269, 7.395, 20.53], [-7.124, 8.278, 20.549], [-0.443, 1.586, 20.555], [-9.338, 10.528, 20.534], [-2.698, 3.816, 20.539], [0.451, 4.676, 20.542], [-1.771, 6.948, 20.553]]}, "structure_relaxed_in_r2scan": {"lattice_angstrom": [[4.013, 4.013, 0.0], [-12.04, 8.027, 0.0], [-0.502, -0.866, 39.192]], "species": ["Zr", "Zr", "Zr", "Zr", "Zr", "Zr", "Zr", "Zr", "Zr", "N", "N", "N", "N", "N", "N", "N", "N", "N", "Zr", "Zr", "Zr", "Zr", "Zr", "Zr", "Zr", "Ge", "Ge", "Ge", "Ge", "Ge", "Ge", "Ge", "Ge", "Ge", "Ge", "Ge", "Ge", "Ge", "Ge", "Ge", "Ge", "Ge", "Ge", "Ge", "Ge", "Ge", "Ge", "Ge", "Ge", "Ge", "Ge", "Ge", "Ge", "Ge", "Ge", "Ge", "Ge", "Ge", "Ge", "Ge", "Ge", "Ge", "Ge", "Ge", "Ge", "Ge", "Ge", "Ge", "Ge", "Ge", "Ge", "Ge", "Ge", "Ge", "Ge", "Ge", "Ge", "Ge", "Ge", "Ge", "Ge", "Ge", "Ge", "Ge", "Ge", "Ge", "Ge", "Ge", "Ge", "Ge", "Ge", "Ge", "Ge", "Ge", "Ge", "Ge", "Ge", "Ge", "Ge", "Ge", "Ge", "Ge", "Ge", "Ge", "Ge", "Ge", "Ge", "Ge", "Ge", "Zr", "Zr", "Zr", "Zr", "Zr", "Zr", "Zr", "Zr", "Zr", "N", "N", "N", "N", "N", "N", "N", "N", "N", "Zr", "Zr", "Zr", "Zr", "Zr", "Zr", "Zr", "Zr", "Zr", "N", "N", "N", "N", "N", "N", "N", "N", "N", "Zr", "Zr", "Zr", "Zr", "Zr", "Zr", "Zr", "Zr", "Zr", "N", "N", "N", "N", "N", "N", "N", "N", "N", "Zr", "Zr", "Zr", "Zr", "Zr", "Zr", "Zr", "Zr", "Zr", "N", "N", "N", "N", "N", "N", "N", "N", "N"], "cartesian_positions_angstrom": [[-8.085, 7.711, -17.344], [-3.595, 3.226, -17.295], [-0.519, 4.203, -17.282], [1.814, 2.004, -17.283], [-5.768, 5.589, -17.297], [-2.733, 6.427, -17.239], [-7.179, 10.859, -17.212], [-4.914, 8.645, -17.231], [-1.352, 1.031, -17.226], [0.477, 0.681, -16.125], [-3.069, 8.298, -16.093], [-4.049, 5.039, -16.004], [-6.304, 7.329, -16.019], [1.27, 3.733, -16.012], [-8.462, 9.485, -15.972], [-9.365, 6.424, -15.933], [-0.913, 5.986, -15.936], [-1.776, 2.814, -15.945], [-9.822, 8.239, -14.815], [-2.276, 4.609, -14.791], [-5.374, 3.794, -14.809], [-6.674, 8.997, -14.744], [0.007, 2.336, -14.736], [-7.598, 5.985, -14.698], [0.895, 5.375, -14.652], [3.71, 4.091, -13.084], [-3.978, 7.925, -13.003], [-8.118, 7.9, -12.684], [-0.621, 4.06, -12.585], [-3.616, 3.895, -12.55], [-8.076, 10.113, -11.52], [-0.097, 1.916, -11.403], [-7.991, 5.847, -11.377], [-3.997, 6.055, -11.371], [0.017, 5.96, -11.163], [1.968, 2.023, -10.028], [-6.051, 10.041, -10.04], [-6.011, 6.01, -9.938], [-1.973, 1.931, -9.812], [-2.048, 6.083, -9.86], [-10.036, 8.029, -8.596], [-6.054, 8.051, -8.567], [-2.018, 4.016, -8.502], [2.014, 3.937, -8.466], [-6.016, 4.06, -8.455], [-8.045, 8.026, -7.13], [-12.01, 7.996, -7.105], [-4.052, 8.054, -7.108], [-0.008, 3.997, -7.079], [-4.007, 4.015, -7.06], [-0.004, 1.983, -5.68], [-8.036, 6.035, -5.682], [-8.02, 10.016, -5.68], [0.002, 6.01, -5.667], [-4.016, 6.041, -5.678], [-6.02, 10.033, -4.257], [-2.007, 6.02, -4.257], [-6.02, 6.02, -4.257], [2.007, 2.007, -4.257], [-2.007, 2.007, -4.257], [-10.033, 8.027, -2.838], [-2.007, 8.027, -2.838], [-6.02, 8.027, -2.838], [2.007, 4.013, -2.838], [-2.007, 4.013, -2.838], [-4.013, 8.027, -1.419], [0.0, 4.013, -1.419], [-4.013, 4.013, -1.419], [-8.027, 8.027, -1.419], [4.013, 4.013, -1.419], [-8.027, 6.02, 0.0], [0.0, 6.02, 0.0], [-4.013, 6.02, 0.0], [-8.027, 10.033, 0.0], [0.0, 2.007, 0.0], [-2.007, 6.02, 1.419], [2.007, 2.007, 1.419], [-2.007, 2.007, 1.419], [-6.02, 6.02, 1.419], [-6.02, 10.033, 1.419], [-2.007, 8.027, 2.838], [2.007, 4.013, 2.838], [-2.007, 4.013, 2.838], [-6.02, 8.027, 2.838], [-10.033, 8.027, 2.838], [0.0, 4.013, 4.257], [-8.027, 8.027, 4.257], [4.013, 4.013, 4.257], [-4.013, 4.013, 4.257], [-4.013, 8.027, 4.257], [0.013, 6.026, 5.746], [-7.963, 10.017, 5.72], [0.04, 2.031, 5.66], [-4.063, 6.029, 5.651], [-7.946, 6.024, 5.661], [2.021, 2.169, 7.145], [-2.1, 6.235, 7.107], [-5.994, 6.041, 7.205], [-1.879, 2.016, 7.242], [-5.866, 9.802, 7.162], [-2.34, 8.179, 8.801], [2.403, 4.064, 8.799], [-5.302, 7.856, 8.825], [-9.036, 7.054, 9.099], [-0.241, 6.395, 9.106], [-3.002, 4.921, 9.049], [-0.845, 3.408, 9.086], [-10.922, 8.93, 9.094], [-7.61, 9.232, 9.137], [-6.818, 6.489, 11.129], [-3.688, 7.296, 11.144], [-2.337, 1.98, 11.273], [0.78, 2.854, 11.215], [-5.924, 9.5, 11.32], [-8.19, 11.721, 11.238], [-4.612, 4.185, 11.229], [-1.426, 5.062, 11.329], [-9.123, 8.634, 11.369], [-4.093, 9.089, 12.518], [-5.034, 5.979, 12.526], [-7.278, 8.162, 12.586], [-2.806, 3.73, 12.569], [0.352, 4.628, 12.591], [-0.561, 1.484, 12.566], [-1.904, 6.872, 12.55], [-10.405, 7.274, 12.608], [-9.495, 10.426, 12.61], [-5.445, 7.74, 13.825], [-6.355, 4.638, 13.81], [-8.559, 6.848, 13.853], [-0.996, 3.296, 13.854], [2.118, 4.18, 13.867], [-3.224, 5.533, 13.824], [-0.092, 6.433, 13.855], [-7.676, 9.972, 13.874], [-10.826, 9.08, 13.873], [-4.554, 4.201, 15.195], [-1.442, 5.083, 15.21], [-6.784, 6.422, 15.195], [-3.662, 7.315, 15.193], [-9.022, 8.637, 15.22], [-5.886, 9.532, 15.215], [0.785, 2.853, 15.218], [-8.136, 11.758, 15.212], [-2.332, 1.963, 15.217], [-4.091, 9.092, 16.571], [-4.998, 5.973, 16.558], [-10.368, 7.315, 16.591], [-7.232, 8.195, 16.59], [-0.538, 1.511, 16.588], [-9.461, 10.432, 16.593], [-2.773, 3.744, 16.579], [0.346, 4.637, 16.584], [-1.888, 6.876, 16.576], [-6.326, 4.652, 17.886], [-3.205, 5.548, 17.883], [-8.558, 6.872, 17.887], [-5.432, 7.77, 17.88], [-10.789, 9.104, 17.908], [-7.663, 9.99, 17.89], [-0.991, 3.307, 17.889], [2.147, 4.202, 17.897], [-0.088, 6.429, 17.88], [-5.866, 9.567, 19.195], [-6.75, 6.432, 19.191], [-8.099, 11.779, 19.211], [-8.99, 8.677, 19.184], [-2.311, 1.978, 19.202], [0.798, 2.874, 19.19], [-4.53, 4.214, 19.17], [-1.417, 5.108, 19.191], [-3.645, 7.34, 19.205], [-4.078, 9.111, 20.536], [-4.958, 6.015, 20.536], [-10.342, 7.341, 20.54], [-7.215, 8.222, 20.55], [-0.528, 1.544, 20.562], [-9.426, 10.467, 20.542], [-2.779, 3.76, 20.534], [0.371, 4.622, 20.542], [-1.842, 6.888, 20.562]]}}, {"contact_face": "(111)", "contact_strains_percent": [5.0, 1.1], "area_angstrom2": 48.3, "formula": "Ge45N25Zr26", "electron_barrier_eV": 0.73, "hole_barrier_eV": -0.08, "interface_energy_J_per_m2": 1.79, "rough_electron_barriers_at_the_semiconductors_upper_and_lower_faces_from_the_field_in_its_middle_eV": [0.93, 0.53], "k_mesh": [6, 4, 1], "largest_force_eV_per_angstrom": 0.118, "relaxation_settled": true, "thickest_mixed_layer_angstrom": 0.0, "contact_atoms": 51, "contact_atoms_over_3.6_angstrom_from_the_semiconductors": 38, "structure_from_the_learned_potential": {"lattice_angstrom": [[4.013, 4.013, 0.0], [-8.027, 4.013, 0.0], [0.211, -2.341, 35.372]], "species": ["Zr", "Zr", "Zr", "Zr", "Zr", "N", "N", "N", "N", "N", "Zr", "Zr", "Zr", "Zr", "Zr", "Ge", "Ge", "Ge", "Ge", "Ge", "Ge", "Ge", "Ge", "Ge", "Ge", "Ge", "Ge", "Ge", "Ge", "Ge", "Ge", "Ge", "Ge", "Ge", "Ge", "Ge", "Ge", "Ge", "Ge", "Ge", "Ge", "Ge", "Ge", "Ge", "Ge", "Ge", "Ge", "Ge", "Ge", "Ge", "Ge", "Ge", "Ge", "Ge", "Ge", "Ge", "Ge", "Ge", "Ge", "Ge", "Zr", "N", "N", "N", "N", "N", "Zr", "Zr", "Zr", "Zr", "Zr", "N", "N", "N", "N", "N", "Zr", "Zr", "Zr", "Zr", "Zr", "N", "N", "N", "N", "N", "Zr", "Zr", "Zr", "Zr", "Zr", "N", "N", "N", "N", "N"], "cartesian_positions_angstrom": [[-0.918, 4.43, -14.74], [-1.725, 1.218, -14.731], [-3.326, 6.863, -14.717], [1.493, 2.018, -14.715], [-4.151, 3.633, -14.706], [-2.244, 3.072, -13.46], [0.951, 3.905, -13.434], [-1.488, 6.304, -13.429], [-4.688, 5.505, -13.417], [0.171, 0.678, -13.376], [-0.363, 2.544, -12.225], [0.424, 5.773, -12.211], [-2.783, 4.948, -12.239], [2.83, 3.32, -12.189], [-6.014, 4.124, -12.025], [-3.682, 6.423, -10.181], [-1.181, 5.727, -10.004], [1.241, 2.128, -9.98], [-1.815, 1.939, -9.939], [-6.111, 3.982, -8.788], [1.947, 3.985, -8.471], [-1.917, 3.933, -8.453], [-4.069, 4.062, -7.231], [-3.998, 7.978, -7.147], [0.007, 4.015, -6.971], [-4.011, 5.997, -5.7], [0.01, 1.955, -5.67], [-0.01, 6.096, -5.696], [-2.007, 2.007, -4.257], [-2.007, 6.02, -4.257], [-6.02, 6.02, -4.257], [-2.007, 4.013, -2.838], [-6.02, 4.013, -2.838], [2.007, 4.013, -2.838], [0.0, 0.0, -1.419], [0.0, 4.013, -1.419], [-4.013, 4.013, -1.419], [0.0, 2.007, 0.0], [0.0, 6.02, 0.0], [-4.013, 6.02, 0.0], [-2.007, 6.02, 1.419], [2.007, 2.007, 1.419], [-2.007, 2.007, 1.419], [-6.02, 4.013, 2.838], [2.007, 4.013, 2.838], [-2.007, 4.013, 2.838], [0.0, 4.013, 4.257], [-4.013, 4.013, 4.257], [-8.027, 4.013, 4.257], [-0.038, 6.019, 5.701], [-3.951, 6.008, 5.662], [-0.035, 2.018, 5.686], [2.054, 2.04, 7.009], [-2.06, 2.085, 7.151], [-2.015, 5.968, 7.204], [-5.928, 4.1, 8.439], [2.041, 4.012, 8.477], [-2.152, 3.984, 8.769], [0.023, 0.656, 9.794], [0.111, 3.27, 9.828], [-4.39, 3.257, 10.529], [-0.126, 0.264, 11.67], [-4.861, 4.919, 11.688], [0.615, 3.474, 11.687], [-2.682, 2.736, 11.753], [-1.596, 6.017, 11.742], [2.526, 2.837, 12.616], [-0.802, 2.123, 12.696], [-2.98, 4.633, 12.864], [-6.348, 3.756, 12.862], [0.148, 5.282, 12.851], [2.021, 4.766, 14.083], [1.201, 1.621, 14.082], [-3.662, 6.424, 14.11], [-1.204, 3.971, 14.139], [-4.405, 3.227, 14.22], [-4.948, 5.073, 15.467], [-1.737, 5.888, 15.498], [0.668, 3.435, 15.426], [-0.166, 0.254, 15.422], [-2.562, 2.674, 15.481], [-3.097, 4.521, 16.756], [0.122, 5.32, 16.748], [2.522, 2.925, 16.735], [-6.309, 3.733, 16.744], [-0.684, 2.113, 16.738], [1.175, 1.576, 18.022], [-3.644, 6.395, 18.033], [-1.229, 3.978, 18.036], [1.981, 4.782, 18.022], [-4.442, 3.178, 18.046], [-4.98, 5.037, 19.349], [-1.775, 5.844, 19.357], [0.641, 3.445, 19.344], [-0.158, 0.228, 19.34], [-2.582, 2.638, 19.351]]}, "structure_relaxed_in_r2scan": {"lattice_angstrom": [[4.013, 4.013, 0.0], [-8.027, 4.013, 0.0], [0.213, -2.322, 35.334]], "species": ["Zr", "Zr", "Zr", "Zr", "Zr", "N", "N", "N", "N", "N", "Zr", "Zr", "Zr", "Zr", "Zr", "Ge", "Ge", "Ge", "Ge", "Ge", "Ge", "Ge", "Ge", "Ge", "Ge", "Ge", "Ge", "Ge", "Ge", "Ge", "Ge", "Ge", "Ge", "Ge", "Ge", "Ge", "Ge", "Ge", "Ge", "Ge", "Ge", "Ge", "Ge", "Ge", "Ge", "Ge", "Ge", "Ge", "Ge", "Ge", "Ge", "Ge", "Ge", "Ge", "Ge", "Ge", "Ge", "Ge", "Ge", "Ge", "Zr", "N", "N", "N", "N", "N", "Zr", "Zr", "Zr", "Zr", "Zr", "N", "N", "N", "N", "N", "Zr", "Zr", "Zr", "Zr", "Zr", "N", "N", "N", "N", "N", "Zr", "Zr", "Zr", "Zr", "Zr", "N", "N", "N", "N", "N"], "cartesian_positions_angstrom": [[-0.906, 4.424, -14.712], [-1.713, 1.223, -14.701], [-3.319, 6.87, -14.681], [1.506, 2.012, -14.697], [-4.138, 3.634, -14.691], [-2.236, 3.077, -13.46], [0.952, 3.893, -13.439], [-1.486, 6.307, -13.458], [-4.678, 5.51, -13.437], [0.208, 0.667, -13.394], [-0.356, 2.521, -12.223], [0.449, 5.761, -12.23], [-2.778, 4.952, -12.261], [2.829, 3.32, -12.193], [-5.99, 4.112, -12.019], [-3.709, 6.386, -10.151], [-1.175, 5.708, -10.048], [1.24, 2.144, -9.997], [-1.844, 1.943, -9.933], [-6.127, 4.009, -8.755], [1.942, 3.981, -8.463], [-1.912, 3.937, -8.447], [-4.07, 4.069, -7.231], [-4.008, 7.989, -7.125], [0.004, 4.013, -6.961], [-4.016, 6.006, -5.692], [0.004, 1.96, -5.655], [-0.01, 6.096, -5.694], [-2.007, 2.007, -4.257], [-2.007, 6.02, -4.257], [-6.02, 6.02, -4.257], [-2.007, 4.013, -2.838], [-6.02, 4.013, -2.838], [2.007, 4.013, -2.838], [0.0, 0.0, -1.419], [0.0, 4.013, -1.419], [-4.013, 4.013, -1.419], [0.0, 2.007, 0.0], [0.0, 6.02, 0.0], [-4.013, 6.02, 0.0], [-2.007, 6.02, 1.419], [2.007, 2.007, 1.419], [-2.007, 2.007, 1.419], [-6.02, 4.013, 2.838], [2.007, 4.013, 2.838], [-2.007, 4.013, 2.838], [0.0, 4.013, 4.257], [-4.013, 4.013, 4.257], [-8.027, 4.013, 4.257], [-0.04, 6.016, 5.698], [-3.966, 6.003, 5.651], [-0.034, 2.014, 5.69], [2.044, 2.016, 7.015], [-2.058, 2.063, 7.141], [-2.034, 5.952, 7.185], [-5.925, 4.066, 8.434], [2.037, 3.993, 8.494], [-2.189, 3.969, 8.756], [0.033, 0.647, 9.788], [0.081, 3.254, 9.817], [-4.402, 3.302, 10.534], [-0.122, 0.259, 11.699], [-4.863, 4.936, 11.702], [0.625, 3.481, 11.716], [-2.671, 2.747, 11.755], [-1.597, 6.026, 11.759], [2.523, 2.827, 12.59], [-0.817, 2.132, 12.637], [-2.968, 4.645, 12.869], [-6.348, 3.761, 12.862], [0.144, 5.303, 12.824], [2.026, 4.814, 14.088], [1.225, 1.632, 14.092], [-3.658, 6.436, 14.106], [-1.186, 3.967, 14.128], [-4.406, 3.227, 14.211], [-4.914, 5.084, 15.469], [-1.727, 5.889, 15.494], [0.681, 3.448, 15.404], [-0.142, 0.256, 15.405], [-2.553, 2.713, 15.484], [-3.081, 4.54, 16.742], [0.15, 5.322, 16.735], [2.519, 2.939, 16.722], [-6.305, 3.762, 16.735], [-0.673, 2.122, 16.719], [1.186, 1.593, 18.0], [-3.632, 6.394, 17.994], [-1.223, 4.003, 18.005], [2.006, 4.79, 17.992], [-4.424, 3.204, 17.991], [-4.966, 5.058, 19.324], [-1.753, 5.863, 19.327], [0.656, 3.46, 19.306], [-0.143, 0.232, 19.303], [-2.572, 2.656, 19.318]]}}], "notes_on_the_results": {"notes": ["at hole barriers under 0.02 eV the Fermi level is inside r²SCAN's own valence band, whose holes may hold the barrier up", "the search could add or remove atoms at the chemical potentials given, as if from a reservoir, and the interface energy includes what that gained; had the two crystals been their only source, with pure elements left over, the same cells would give 2.26 J/m², or less if those elements reacted in turn"]}, "run_times": ["structure search with the learned potential PET-MAD, 3 runs (96 to 191 atoms): 335 to 728 s each on 16 vCPUs (AMD EPYC, Intel Xeon).", "r²SCAN relaxation in our DFT code, 3 runs (96 to 191 atoms): 80 to 720 s each on 16 vCPUs (AMD EPYC).", "r²SCAN single point in our DFT code (191 atoms): 652 s on 60 vCPUs (AMD EPYC).", "r²SCAN single point in our DFT code (181 atoms): 197 s on 60 vCPUs (AMD EPYC).", "r²SCAN single point in our DFT code (96 atoms): 108 s on 16 vCPUs (Intel Xeon)."]}